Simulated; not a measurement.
{"formula": "TiO2", "space_group": "C2/m", "property": "infrared spectrum", "method": {"name": "r²SCAN, from the harmonic vibrations at Γ and the Born charges", "program": "dft", "known_error": "In our tests of r²SCAN on 200 measured infrared and Raman lines of 41 crystals, half of the frequencies were within 1.6% and nine in ten within 7%, soft ones worst, but no intensity was compared with a measurement."}, "notes": ["By symmetry, the optical modes are 12Ag + 6Bg, seen in Raman spectra alone; and 5Au + 10Bu, seen in infrared spectra alone.", "The lines are at their harmonic, transverse frequencies. Stability away from Γ wasn't calculated. Only some are described one by one, mostly the strongest. Intensities are areas, averaged over directions and for a mole of the formula as it's written. A relative one has the largest as 100, and is null where symmetry forbids the line. Brackets give the direction of the field that is absorbed. Only the main shares of the kinetic energy are given. A line with no motion named may still stretch bonds.", "The remaining notes are on the crystal's structure and ground state.", "In a wide-gap oxide of Ti, V, Nb, Ta, Mo or W, the gap in r²SCAN is typically 0 to 15% below the measured edge of absorption, by our tests."], "values": {"infrared_active_lines": 15, "strongest_line_cm-1": 434, "its_intensity_km_per_mol": 1532, "total_intensity_km_per_mol": 6513, "highest_polar_longitudinal_frequency_cm-1": 1032, "lines": [{"frequency_cm-1": 126, "symmetry": "Bg", "relative_intensity": null, "raman_active": true, "kinetic_energy": "Ti 88%"}, {"frequency_cm-1": 276, "symmetry": "Bu (⊥ b)", "relative_intensity": 66, "raman_active": false, "kinetic_energy": "O 70%, Ti 30%"}, {"frequency_cm-1": 277, "symmetry": "Au (∥ b)", "relative_intensity": 25, "raman_active": false, "kinetic_energy": "O 83%, Ti 17%"}, {"frequency_cm-1": 284, "symmetry": "Bu (⊥ b)", "relative_intensity": 21, "raman_active": false, "kinetic_energy": "O 89%"}, {"frequency_cm-1": 313, "symmetry": "Bu (⊥ b)", "relative_intensity": 28, "raman_active": false, "kinetic_energy": "O 77%, Ti 23%"}, {"frequency_cm-1": 392, "symmetry": "Bu (⊥ b)", "relative_intensity": 50, "raman_active": false, "kinetic_energy": "Ti 63%, O 37%", "motion": "stretches Ti–O"}, {"frequency_cm-1": 434, "symmetry": "Au (∥ b)", "relative_intensity": 100, "raman_active": false, "kinetic_energy": "O 89%", "motion": "stretches Ti–O"}, {"frequency_cm-1": 711, "symmetry": "Bu (⊥ b)", "relative_intensity": 30, "raman_active": false, "kinetic_energy": "O 94%", "motion": "stretches Ti–O"}, {"frequency_cm-1": 839, "symmetry": "Bu (⊥ b)", "relative_intensity": 59, "raman_active": false, "kinetic_energy": "O 93%", "motion": "stretches Ti–O"}, {"frequency_cm-1": 850, "symmetry": "Ag", "relative_intensity": null, "raman_active": true, "kinetic_energy": "O 94%", "motion": "stretches Ti–O"}], "all_absorbing_lines_cm-1": [175, 226, 257, 276, 277, 284, 313, 383, 392, 434, 440, 518, 604, 711, 839], "their_relative_intensities": [4, 7, 17, 66, 25, 21, 28, 12, 50, 100, 0, 5, 0, 30, 59]}, "structure": {"cell": {"a": 12.188, "b": 3.733, "c": 6.561, "beta": 107.01}, "sites": [["Ti", "4i", 0.1006, 0, 0.2096], ["Ti", "4i", 0.1945, 0, 0.7827], ["O", "4i", 0.0583, 0, 0.8705], ["O", "4i", 0.133, 0, 0.5037], ["O", "4i", 0.264, 0, 0.153], ["O", "4i", 0.3615, 0, 0.7942]], "relaxed_in": "r²SCAN", "starting_structure": "a calculated one from the Materials Project"}, "ground_state": {"method": "r²SCAN", "program": "dft", "energy_above_hull_meV_per_atom": 0, "magnetic_order": "none"}, "notes_on_the_results": {"notes": ["The Born charges, as means over directions and each element's atoms, are 5.87 for Ti and −2.93 for O."]}, "run_times": {"this_property": ["r²SCAN DFPT Γ-point phonons, permittivity and Born charges with their ground state (12 atoms, 72 k-points, 288-point k-mesh for the field's response in a reduced basis): 4.5 min on 16 vCPUs (Intel Xeon)."]}}